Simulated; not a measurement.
{"material": "amorphous Ti₅₃Ta₄₇ oxide", "family": "optical oxide films and glasses", "design": {"base": "Ta", "second": "Ti", "second_percent": 53, "third": null, "third_percent": 0, "fourth": null, "fourth_percent": 0}, "nominal_atomic_percent": {"O": 69.09, "Ta": 14.53, "Ti": 16.38}, "method": "The learned potential PET-MAD-S 1.6 cooled 6 melts of about 97 atoms (starting temperature 3700 to 4300 K) at 82 to 96 K/ps, with its pressure corrected to DFT's, to 45% of their starting temperature, and then to 300 K in a few ps. r²SCAN+rVV10 then relaxed each glass's atoms and volume at 0 K. Springs kept the hot anions from pairing. So fast a quench leaves more disorder than a real glass has, and the composition may really crystallise or unmix. VASP then calculated the cells in r²SCAN+rVV10 at one k-point, without spin. A cell counts as relaxed if no force is over 0.15 eV/Å. A learned potential proposes how the ions follow a strain or a field, and directions in which it slides are pinned. That can leave one cell's modulus a fifth too high. The moduli are Voigt's averages, an upper bound. Neighbours are counted within 1.32 times the cation's usual distance to its three nearest anions, and their means are over the cations. The mean bond length averages each kind of bond's median. The formation energy is from the elements' crystals and molecules, whose runs had their own cutoff and k-meshes, with no correction. The electrons' responses are plain r²SCAN's. The spectrum is of independent electrons on a finer mesh, with the empty bands raised by HSE06's shift. Tauc's line is fitted where α is 30,000 to 200,000 per cm, and no gap is given where it ends well below the cells' lowest transitions. The index is at 633 nm, from ε∞ in a finite field, with that spectrum's dispersion.", "check_against_measurements": {"summary": "Against measurements on dense films and bulk glasses of oxides and oxynitrides, this method's mean error, and its root-mean-square error in a change, were: density 1% low and 5% (45 cases); Young's modulus 18% low and 21% (29 cases); index 1% high and 3% (34 cases); dielectric constant κ 3% low and 37% (76 cases); Tauc gap 13% low and 23% (31 cases, and 1 with no value). Over amorphous materials of all sorts, they were 1% high and 2% for 50 bond lengths, and 1% high and 13% for 53 coordination numbers. No formation energy or thermal conductivity was compared.", "properties": {"density": {"bar": "met", "least_change_taken_as_resolved": "12%"}, "Young's modulus": {"bar": "missed, with an error in a change of 21% (23% among films), against a bar of 11% and 64% for predicting no change", "least_change_taken_as_resolved": "26%"}, "refractive index": {"bar": "missed, with an error in a change of 4.1% among films, against a bar of 3.5% and 19% for predicting no change", "least_change_taken_as_resolved": "7%"}, "dielectric constant κ": {"bar": "missed, with an error in a change of 37% (45% among films), against a bar of 15% and 90% for predicting no change", "least_change_taken_as_resolved": "57%"}, "Tauc gap": {"bar": "missed, with an error in a change of 23%, against a bar of 9% and 39% for predicting no change", "least_change_taken_as_resolved": "26%"}, "mean bond length": {"bar": "missed, with an error in a change of 2.7% among films, against a bar of 2% and 22% for predicting no change", "least_change_taken_as_resolved": "4%"}, "mean coordination number": {"bar": "missed, with an error in a change of 13% (15% among films), against a bar of 10% and 69% for predicting no change", "least_change_taken_as_resolved": "17%"}}}, "density_g_per_cm3": {"mean": 5.881, "standard_error": 0.105, "cells": 6}, "youngs_modulus_gpa": {"mean": 106.394, "standard_error": 6.122, "cells": 6}, "refractive_index": {"mean": 2.234, "standard_error": 0.023, "cells": 4}, "static_dielectric_constant": {"mean": 21.898, "standard_error": 1.201, "cells": 4}, "tauc_gap_ev": {"mean": 4.262, "standard_error": 0.051, "cells": 4}, "mean_coordination": {"mean": 5.6, "standard_error": 0.066, "cells": 6}, "mean_bond_length_angstrom": {"mean": 1.948, "standard_error": 0.007, "cells": 6}, "formation_energy_ev_per_atom": {"mean": -3.148, "standard_error": 0.006, "cells": 6}, "reuss_lower_bound_on_youngs_modulus_gpa": 100.066, "neighbours": {"O": {"Ta": {"number": 1.234, "median_distance_angstrom": 1.978}, "Ti": {"number": 1.274, "median_distance_angstrom": 1.92}}, "Ta": {"O": {"number": 5.905, "median_distance_angstrom": 1.978}}, "Ti": {"O": {"number": 5.333, "median_distance_angstrom": 1.92}}}, "spectrum": {"note": "Near and below the gap it includes the defect states that so fast a quench leaves.", "photon_energy_ev": [3.3, 3.8, 4.3, 4.8, 5.3, 5.8, 6.3, 6.8, 7.3], "epsilon_2": [0.0, 0.0, 0.048, 1.17, 3.843, 5.68, 5.923, 5.802, 5.537]}, "notes_on_the_results": {"remarks": ["HSE06's highest filled and lowest empty levels at Γ, which may be a defect's, lie 4.31, 4.06, 4.38, 4.25 eV apart in the cells. It puts the six levels on each side of the gap 1.17 eV further apart, on average, than r²SCAN does.", "Tauc's line is fitted to the cells' mean r²SCAN spectrum of independent electrons, raised by that much, where α is 30,000 to 200,000 cm⁻¹. α first reaches 10,000 cm⁻¹ at 4.40 eV and 100,000 cm⁻¹ at 4.85 eV.", "The cells' own indices are 2.210, 2.197, 2.226, 2.301, and those cells' mean density is 5.840 g/cm³."]}, "run_times": ["melt and quench on the learned potential PET-MAD-S 1.6 (with VASP's single points, to correct its pressure), 6 runs (97 atoms): 6,552 to 10,941 s each on 4 vCPUs (AMD EPYC).", "r²SCAN+rVV10 relaxation in VASP, 6 runs (97 atoms): 517 to 6,680 s each on 16 vCPUs (AMD EPYC, Intel Xeon).", "r²SCAN response to a field in VASP, 4 runs (97 atoms): 1,669 to 2,674 s each on 16 vCPUs (AMD EPYC).", "r²SCAN+rVV10 force constants in VASP, 4 runs (97 atoms): 452 to 1,209 s each on 16 vCPUs (AMD EPYC, Intel Xeon).", "r²SCAN+rVV10 elastic constants in VASP, 6 runs (97 atoms): 786 to 1,387 s each on 16 vCPUs (AMD EPYC, Intel Xeon).", "HSE06 levels in VASP, 4 runs (97 atoms): 278 to 312 s each on 16 vCPUs (AMD EPYC).", "r²SCAN optical spectrum in VASP, 4 runs (97 atoms): 600 to 834 s each on 16 vCPUs (AMD EPYC, Intel Xeon)."]}